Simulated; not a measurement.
{"formula": "Ba7Au4P", "space_group": "Cm", "property": "relaxed structure and formation energy", "method": {"name": "r²SCAN", "program": "dft", "known_error": "On alloys and other crystals with few anions or none in our tests, it missed measured formation enthalpies by 0.05 eV per atom and volumes by 1.5% on average. Its competing phases and elements may have used any of our builds. Put on one zero, their energies agreed within 0.13 meV per atom in nine of ten, but about one magnetic run in fifty ended in another state."}, "notes": ["A learned potential took the relaxation's first steps, and DFT finished it. No distortion of lower symmetry was looked for, except any that an order of spins or orbitals brings, so the crystal may be unstable against one.", "The values with spin–orbit coupling rest on a further run, with no atom moved. All the others leave it out.", "The hull is built from a list of measured and predicted phases of these elements, in the same method. Most of those were relaxed by a learned potential and then loosely by DFT, which in a few left the potential's cell as it was.", "In our tests the cohesive energies of 22 transition metals missed by 0.4 eV per atom on average, and a compound carries its elements' errors in proportion.", "The states at the Fermi level are averaged over about 0.1 eV.", "A label such as Ba1 counts that element's sites, in the structure's order.", "The formation energy is relative to bcc Ba, fcc Au and black P (measured enthalpies usually start from red P or else from white P, which lies higher).", "Our list of phases has no other structure of this formula, so none was compared."], "structure": {"cell": {"a": 15.53, "b": 4.587, "c": 14.08, "beta": 105.65}, "sites": [["Ba", "2a", 0, 0, 0], ["Ba", "2a", 0.0742, 0, 0.5616], ["Ba", "2a", 0.2951, 0, 0.4132], ["Ba", "2a", 0.3814, 0, 0.724], ["Ba", "2a", 0.5507, 0, 0.2813], ["Ba", "2a", 0.6907, 0, 0.8182], ["Ba", "2a", 0.7682, 0, 0.1313], ["Au", "2a", 0.037, 0, 0.7793], ["Au", "2a", 0.3361, 0, 0.9543], ["Au", "2a", 0.7317, 0, 0.5803], ["Au", "2a", 0.9209, 0, 0.348], ["P", "2a", 0.1535, 0, 0.1999]], "relaxed_in": "r²SCAN", "before_relaxation": {"source": "a calculated one from the Alexandria database", "space_group": "Cm", "cell": {"a": 15.666, "b": 4.624, "c": 14.204, "beta": 105.76}, "sites": [["Ba", "2a", 0, 0, 0], ["Ba", "2a", 0.0715, 0, 0.5613], ["Ba", "2a", 0.2929, 0, 0.4127], ["Ba", "2a", 0.3805, 0, 0.7247], ["Ba", "2a", 0.5491, 0, 0.2804], ["Ba", "2a", 0.6906, 0, 0.8176], ["Ba", "2a", 0.7658, 0, 0.1319], ["Au", "2a", 0.0364, 0, 0.7798], ["Au", "2a", 0.3351, 0, 0.9567], ["Au", "2a", 0.7311, 0, 0.58], ["Au", "2a", 0.9188, 0, 0.347], ["P", "2a", 0.1515, 0, 0.1996]]}}, "values": {"formation_energy_eV_per_atom": -0.758, "energy_above_hull_meV_per_atom": 44, "cohesive_energy_eV_per_atom": 3.37, "band_gap_eV": 0.0, "states_at_fermi_level_per_eV_per_atom": 0.74, "unenhanced_sommerfeld_coefficient_mJ_per_K2_per_mol_of_atoms": 1.74, "density_g_per_cm3": 6.12, "volume_Å3_per_atom": 40.25, "magnetic_order": "none", "formation_energy_with_spin_orbit_eV_per_atom": -0.753, "band_gap_with_spin_orbit_eV": 0.0, "states_at_fermi_level_with_spin_orbit_per_eV_per_atom": 0.68, "dimensions_of_bonding": 3, "is_polar": true, "nearest_neighbours_Å": {"Ba–P": 3.16, "Ba–Au": 3.25}, "neighbours": {"Ba1": "1 P at 3.16 Å and 3 Au (1 at 3.31 and 2 at 3.36 Å)", "Ba2": "4 Au (1 at 3.27, 1 at 3.29 and 2 at 3.31 Å)", "Ba3": "1 P at 3.21 Å, 4 Au (2 at 3.30 and 2 at 3.61 Å) and 1 Ba at 4.22 Å", "Ba4": "5 Au (2 at 3.27 and 3 at 3.50 Å) and 3 Ba (1 at 4.22 and 2 at 4.23 Å)", "Ba5": "2 P at 3.18 Å and 2 Au at 3.35 Å", "Ba6": "5 Au (2 at 3.25, 2 at 3.42 and 1 at 3.58 Å) [square pyramid]", "Ba7": "2 P at 3.21 Å and 3 Au (1 at 3.32 and 2 at 3.74 Å)", "Au1": "6 Ba (2 at 3.25, 3 at 3.27 and 1 at 3.31 Å) [octahedron, angles 81 to 98°]", "Au2 and Au3": "7 Ba at 3.31 to 3.74 Å", "Au4": "6 Ba at 3.29 to 3.35 Å [octahedron, angles 85 to 95°]", "P": "6 Ba (1 at 3.16, 2 at 3.18 and 3 at 3.21 Å) [PBa₆ octahedron, angles 87 to 95°]"}, "lowest_mixture_of_other_formulas": [{"formula": "Ba3Au2", "space_group": "R-3", "share_of_atoms": 0.667, "formation_energy_eV_per_atom": -0.657, "structure_is_from": "the Materials Project"}, {"formula": "Ba8AuP5", "space_group": "I-4", "share_of_atoms": 0.233, "formation_energy_eV_per_atom": -1.221, "structure_is_from": "Alexandria"}, {"formula": "BaAu", "space_group": "Pnma", "share_of_atoms": 0.1, "formation_energy_eV_per_atom": -0.789, "structure_is_from": "the Materials Project"}], "energy_above_that_mixture_meV_per_atom": 44}, "notes_on_the_results": {"notes": ["No lower state came from starting with parallel spins."]}, "run_times": {"relaxation_and_ground_state": ["The learned potential PET-MAD, first guess at the structure, which DFT may not use (12 atoms): 11 s on 4 vCPUs (AMD EPYC).", "r²SCAN single point, 4 runs (12 atoms): from 20 s (80 k-points, light settings) to 3.2 min (25 k-points, spin-polarised) on 4 vCPUs, summing to 7.0 min.", "r²SCAN relaxation (12 atoms, 96 k-points, 8 steps): 1.8 min on 16 vCPUs (Intel Xeon).", "r²SCAN relaxation (12 atoms, 225 k-points, 2 steps): 4 s on one H100 GPU.", "r²SCAN single point with band energies (12 atoms, 120 k-points, bands at 168 k-points): 3.6 min on 4 vCPUs (Intel Xeon 6975P-C).", "r²SCAN single point with density of states (12 atoms, 40 k-points, 320-point k-mesh for the density of states): 61 s on 4 vCPUs (Intel Xeon 6975P-C).", "r²SCAN+SOC single point with density of states (12 atoms, 40 k-points, 320-point k-mesh for the density of states): 81 s on 16 vCPUs (AMD EPYC).", "Together these used 97 vCPU-minutes and 4 s of an H100."]}}